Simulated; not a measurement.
{"formula": "ZnNiF4", "space_group": "Cmmm", "property": "refractive index and optical absorption", "method": {"name": "r²SCAN+U by independent particles, moved to HSE06's gap, without excitons, local fields, phonons or spin–orbit coupling", "program": "dft", "known_error": "We have no test on magnets, and in our tests on 54 other crystals with direct gaps over 1.2 eV, it missed the refractive index measured below the gap by 3% on average."}, "notes": ["In a magnet one shift for all transitions is crude, and those within an ion's own shell, which colour many such crystals, are missing.", "The onsets share the error of HSE06's gap. In our tests on 44 magnetic insulators of 3d metals, HSE06 missed the measured gap, mostly an edge of absorption, by 0.7 eV on average, and was usually too wide.", "The remaining notes are on the crystal's structure and ground state.", "In our tests on five chlorides and bromides, the gap in r²SCAN with a U was up to 1.5 eV too narrow. We have tested no fluoride, whose gap may be several eV too narrow.", "r²SCAN+U can choose the wrong magnetic order, or give one to a crystal that really has none."], "values": {"refractive_index_at_long_wavelengths": 1.53, "electronic_permittivity": 2.34, "refractive_index_at_589_nm": 1.54, "refractive_index_at_589_nm_by_polarisation": {"along a": 1.53, "along b": 1.54, "along c": 1.56}, "birefringence_at_long_wavelengths": 0.029, "birefringence_at_589_nm": 0.03, "abbe_number": 74, "onset_of_direct_absorption_at_1_per_μm_eV": 6.52, "onset_above_band_gap_eV": 0.76, "onset_of_direct_absorption_at_10_per_μm_eV": 7.44, "direct_absorption_at_589_nm_per_μm": 0, "efficiency_of_an_ideal_solar_cell_0.5_μm_thick_by_direct_absorption_percent": 0.0}, "structure": {"cell": {"a": 6.63, "b": 6.62, "c": 3.101}, "sites": [["Zn", "2a", 0, 0, 0], ["Ni", "2c", 0.5, 0, 0.5], ["F", "4g", 0.3048, 0, 0], ["F", "4j", 0, 0.1981, 0.5]], "relaxed_in": "r²SCAN+U (U = 2.4 eV on Ni)", "starting_structure": "a calculated one from the Open Quantum Materials Database"}, "ground_state": {"method": "r²SCAN+U", "program": "dft", "energy_above_hull_meV_per_atom": 2, "magnetic_order": "antiferromagnetic"}, "notes_on_the_results": {"notes": ["Every transition is moved up by 1.30 eV, which makes the least direct gap 5.76 eV, as in HSE06. That is also its band gap.", "The transition across r²SCAN+U's least direct gap is forbidden or nearly so: its Kane energy 2|p|²/m is under 0.01 eV. The first transition at that point whose mean Kane energy is 1 eV or more lies 2.09 eV higher.", "Direct absorption that is under 1 per μm, but can still matter in a thick piece, begins at the least direct gap of 5.76 eV.", "Some polarisation reaches 1 per μm at 6.49 eV, and at 6.57 eV all of them do, a spread of 0.08 eV. By axis, it is first reached at 6.54 eV along a, 6.51 eV along b and 6.54 eV along c.", "Up to 13 eV, the mean ε₂, smoothed, has peaks of 1.1 at 7.8 eV and 1.6 at 10.1 eV."]}, "run_times": {"this_property": ["HSE06 single point with band energies (12 atoms, 36 k-points, bands at 4 k-points, spin-polarised): 17 s on 16 vCPUs (AMD EPYC).", "r²SCAN+U single point with independent-particle optics, 2 runs (12 atoms, 256 k-points, spin-polarised): 26 s (1 k-point for the optics, 30 empty bands) and 3.2 min (43 empty bands) on 16 vCPUs (AMD EPYC).", "Together these used 63 vCPU-minutes."]}}